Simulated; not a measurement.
{"title": "Selective deposition: binding and first reactions of SiMe₂(nOct)(NMe₂) [(dimethylamino)dimethyl(octyl)silane] on methylated amorphous SiO₂ (a model of SiOCH), with 2.8 Si–CH₃ and 1.4 OH per nm²", "notation": "A star marks what is bound to the surface. Me is methyl, nOct is octyl and NMe₂ is dimethylamido.", "series": [{"series": "Selective deposition: SiMe₂(nOct)(NMe₂) [(dimethylamino)dimethyl(octyl)silane] on each surface", "what_changes": "the surface"}, {"series": "Selective deposition: each inhibitor on methylated amorphous SiO₂ (a model of SiOCH), with 2.8 Si–CH₃ and 1.4 OH per nm²", "what_changes": "the inhibitor"}], "method": {"slab": "The slab was cut from a glass that the learned potential PET-MAD-S 1.6 quenched from the melt, and that r²SCAN+rVV10 relaxed to zero stress. Its lower part is held, and the cut bonds there are capped with H or OH. That potential chose which silanols to condense, and CH₃ then took the place of four of the six OH that were left. One OH lies in the open, and the other is sheltered, on a Si that also bears a CH₃. r²SCAN+rVV10 relaxed that, and found none of a learned potential's annealed forms lower. The cell holds 2 copies of that patch, and the counts and areas in its description are for one. For this record DFT relaxed all but the 68 held atoms of the slab's 218 (Si₅₈C₈H₄₀O₁₁₂), in a periodic cell of 16.90 by 17.16 Å at 90° (2.90 nm²) that is 35 Å high.", "dft": "Plane-wave PAW DFT, with a cutoff of 540 eV (around which the plane waves fade out), the Γ point alone, Gaussian smearing of 0.01 eV and a dipole correction. Each gas is one molecule in a box, at the same cutoff. Structures were converged on r²SCAN+rVV10's own forces, to 0.03 eV/Å unless a doubt says otherwise, by our optimiser, in which a learned potential only chooses the next point. Each energy is then a single point with a search for lower electronic states, magnetic ones included. The values in HSE06-D3(BJ), optB88-vdW, rev-vdW-DF2 and ωB97M-V are such single points on r²SCAN+rVV10's structures, and not those methods' own minima or saddles.", "search_for_poses": "Poses of the whole molecule were proposed by the learned potential PET-MAD-S 1.6.0 and another learned potential, from 240 starts and by brief heating. DFT relaxed 7 of the lowest. The bound state is the lowest that stayed whole, of those and of the reactions' own starts, and a lower one may exist.", "search_for_reactions": "The sorts of reaction were chosen by rule, from the molecule's groups and the face's sites. Each was searched with the potential PET-MAD (PET-MAD-S 1.6, learned from r²SCAN without spin), with D3(BJ) added, from many docked starts at a few sites of each kind and from the lowest poses, by climbing from half-made bonds and by driving them. A second search with a learned potential proposed further paths. DFT followed the likeliest paths of the likeliest sorts, going by their tops and by how firmly their products are held. A product is its own path's, and a lower one may lie at another site. A saddle has a negative curvature in DFT, and was followed down on both sides. No barrier was searched for between the gas, the bound state and a path's own start. A lower path, or another reaction altogether, may exist.", "warnings": "The optimiser's points go through the program's interface for dynamics, which can warn of a trajectory's energy whenever the search jumps to an unrelated structure. A real change of electronic state at a given structure shows against its single point, and is then listed as a doubt.", "states": "All of these are r²SCAN+rVV10's, unless a key names another method. An atom's number is its place in the cell, and a bonded neighbour is any atom within about 1.3 times the sum of the covalent radii, which at a saddle can be a mere contact. Energies count from the surface before the step, with any arriving gas far away. An imaginary wavenumber is from DFT's curvature along a direction that the optimiser's model gave, so its size is a lower limit. A slab's gap and edges are those of the whole thin slab at its k-points, surface states and underside included, so they aren't the material's own. Where a molecule has no bound empty level, its LUMO is a state of its box. The dipole is the whole cell's, and is positive where its positive end is on top. Lists of vibrations hold the other atoms still, and so can give a smaller imaginary one. Positions are those of the molecule and the atoms that hold it, with the vacuum along +z."}, "known_errors": ["This method's transition states missed our check against measurements: r²SCAN+rVV10 put 18 of 19, mostly of small molecules on silicon and metals, lower against the gas than experiments do, and was off by 0.38 eV on average (76% of their mean size, or 3.7 decades in a rate at 250 °C), and rev-vdW-DF2 by 0.30 eV (59%). A second check judged r²SCAN+rVV10's mean errors by pass marks that we fixed beforehand. Its measurements are mostly of small molecules, and its desorptions mostly of weakly bound ones, near 200 K. The 55 free-energy barriers to desorption from metals were 22% off, mostly too high, which passes, but is no better than guessing one value for all (rev-vdW-DF2 was 30% off, mostly too low, and misses). Without Au and Ag r²SCAN+rVV10's error is 32%, which would miss. The 31 on bare oxides and graphite were 18% off, which passes (rev-vdW-DF2 was 29% off, and misses). The 20 prefactors of desorption were 1.5 decades off, mostly too high, which only just passes, but is no better than guessing one value for all. The 16 free-energy barriers to a first reaction on metals were 26% off, mostly too low, which misses (rev-vdW-DF2 was 26% off, mostly too low, and misses). The 14 free-energy barriers to a layer's decomposition on metals were 51% off, mostly too high, which misses, and is no better than guessing one value for all (rev-vdW-DF2 was 50% off, and misses). The worst was four times too high, in a perfect layer that left its fragments no free site, and 3 more layers gave no value. The 10 chances that a precursor reacts at a collision were 4.2 decades off, too high in 8, which misses, and is no better than guessing one value for all (rev-vdW-DF2 was 4.0 decades off, too high in 8, and misses). About half of those references are our estimates from the dose that saturates a face, whereas the calculation is for its best site. The 12 chances that H₂ or CH₄ reacts at a collision with a metal were 1.6 decades off, too high in 12, which passes (rev-vdW-DF2 was 1.0 decades off, too high in 10, and passes). The 43 full layers' densities were 27% off, which misses. On metals the outcome was right for 42 of 43 molecules that react on heating, and 18 of 27 that leave whole, which misses. Another 5 of its slowest cases hadn't ended. No rate was checked for a precursor of Mo, Ru or Hf, on a native oxide, or for any precursor on a layer.", "In r²SCAN+rVV10, 39 bound states moved by 0.02 eV on average (1% of the binding), and by 0.2 eV at most. The tops of 34 fastest reactions moved by 0.11 eV (11% of the barrier): four were lower by 0.1 to 0.5 eV, and three were higher, the worst by 0.8 and 1.2 eV. Once a slower reaction's top fell by 0.5 eV, which made it the fastest. Both searches share their potentials and their rules for sites, so they can miss the same path.", "Outside the rates, energies are electronic ones, extrapolated to no smearing, with no zero-point, thermal or entropy terms and no spin–orbit coupling. They hold for this slab and coverage, and the slab's size wasn't varied for this case.", "The face is one ideal slab, without steps, defects or impurities other than any that its description names, and it carries one such molecule in each cell.", "These are calculated steps on ideal slabs, and no forecast of whether or where a film grows, even where the methods agree. A rule that we built on such steps called 22 of 50 published cases of selective deposition rightly (44%), where always saying “no selectivity” gets 25.", "The SiOCH slab may not be in its lowest form. "], "doubts": ["This is one patch of 1.5 nm² of one glass, whose sites differ from each other and from other patches'. It has strained small rings, and hollows about 5 Å deep. Its methyls are all on top, where a real low-k film also has them inside, and often pores."], "binding": {"value": {"quantity": "adsorption energy, which is negative where it binds. With its sign turned it's the barrier to desorption, if none lies in the way of adsorption", "eV": {"r²SCAN+rVV10": -1.12, "HSE06-D3(BJ)": -1.21, "optB88-vdW": -1.41, "rev-vdW-DF2": -1.01, "ωB97M-V": -1.16}, "agreement": "The slab's 5 methods with dispersion agree on the sign, and span 0.40 eV, or 36% of r²SCAN+rVV10's value."}, "relaxed_poses_above_the_lowest_in_r²SCAN+rVV10_eV": "0.00, 0.04, 0.06, 0.06, 0.28, 0.29, 0.34. These are the relaxations' own energies, before any search for a lower magnetic state.", "held_by": "1 hydrogen bond between its N and the face's H", "shortest_distances_Å": {"its N to the face's H": 1.63}, "states": {"the surface alone": {"bonded_neighbours_Å": {"H213": "O211 0.96"}, "bader_charges_e": {"H213": 0.61}, "gap_eV": {"r²SCAN+rVV10": 6.29, "HSE06-D3(BJ)": 7.32}, "band_edges_from_the_vacuum_eV": {"r²SCAN+rVV10": {"highest_filled": -7.73, "lowest_empty": -1.43}, "HSE06-D3(BJ)": {"highest_filled": -8.56, "lowest_empty": -1.24}}, "dipole_e_Å": -0.27}, "the free molecule": {"bonded_neighbours_Å": {"Si219": "N254 1.73, C220 1.87, C224 1.87, C235 1.88", "N254": "C253 1.45, C255 1.45, Si219 1.73", "C255": "H259 1.09, H260 1.10, H261 1.10, N254 1.45"}, "bader_charges_e": {"Si219": 3.01, "N254": -1.52, "C255": 0.41}, "homo_lumo_gap_eV": {"r²SCAN+rVV10": 4.7, "HSE06-D3(BJ)": 5.06}}, "the bound molecule": {"bonded_neighbours_Å": {"H213": "O211 1.01", "Si219": "N254 1.77, C224 1.87, C220 1.87, C235 1.88", "N254": "C255 1.46, C253 1.46, Si219 1.77", "C255": "H260 1.09, H261 1.10, H259 1.10, N254 1.46"}, "bader_charges_e": {"H213": 0.64, "Si219": 2.99, "N254": -1.49, "C255": 0.37, "sum over the atoms from the gas": 0.1}, "gap_eV": {"r²SCAN+rVV10": 4.52, "HSE06-D3(BJ)": 5.38}, "dipole_e_Å": 0.06}}, "vibrations": {"method": "r²SCAN+rVV10, harmonic, with imaginary wavenumbers written as negative", "moving_atoms": "C12H30NSi", "zero_point_energy_less_the_reactants_eV": 0.07, "wavenumbers_per_cm": [3114, 3112, 3109, 3103, 3098, 3091, 3085, 3078, 3051, 3047, 3041, 3041, 3035, 3025, 3021, 3020, 3017, 3016, 3011, 3008, 3000, 2993, 2990, 2982, 2982, 2979, 2977, 2975, 2972, 2630, 1512, 1505, 1499, 1494, 1491, 1489, 1487, 1479, 1477, 1475, 1472, 1471, 1465, 1454, 1453, 1448, 1443, 1436, 1432, 1394, 1388, 1385, 1364, 1355, 1340, 1328, 1326, 1318, 1297, 1285, 1280, 1274, 1269, 1248, 1229, 1208, 1190, 1185, 1178, 1130, 1129, 1089, 1082, 1079, 1076, 1062, 1047, 1029, 1014, 1011, 998, 958, 944, 907, 880, 868, 852, 828, 796, 782, 750, 743, 737, 698, 690, 678, 650, 594, 507, 429, 411, 373, 364, 343, 282, 271, 260, 253, 237, 230, 224, 216, 203, 195, 185, 178, 173, 165, 135, 130, 126, 105, 101, 95, 73, 60, 55, 53, 48, 36, 32, 27]}, "positions_Å": "O211 8.39 10.09 15.99; H213 8.94 9.37 16.45; Si219 11.38 8.38 17.34; C220 11.86 9.75 18.51; H221 11.27 10.65 18.34; H222 12.91 10.01 18.37; H223 11.73 9.46 19.56; C224 11.82 8.77 15.57; H225 11.69 7.89 14.93; H226 11.20 9.57 15.16; H227 12.86 9.07 15.48; C228 14.76 -0.73 17.70; C229 14.86 0.49 18.61; C230 13.84 1.56 18.23; C231 13.82 2.77 19.15; C232 12.79 3.81 18.74; C233 12.81 5.06 19.62; C234 11.87 6.17 19.17; C235 12.23 6.78 17.81; H236 15.55 -1.47 17.91; H237 14.82 -0.45 16.65; H238 13.80 -1.24 17.83; H239 14.71 0.19 19.65; H240 15.87 0.92 18.55; H241 14.06 1.89 17.21; H242 12.84 1.11 18.20; H243 13.63 2.45 20.18; H244 14.82 3.23 19.16; H245 11.79 3.37 18.76; H246 12.97 4.10 17.69; H247 12.58 4.77 20.65; H248 13.84 5.46 19.64; H249 11.86 6.95 19.94; H250 10.84 5.78 19.13; H251 13.31 6.99 17.79; H252 12.07 6.05 17.01; C253 8.92 8.42 18.68; N254 9.62 8.24 17.41; C255 9.09 7.09 16.67; H256 9.02 7.55 19.34; H257 9.30 9.30 19.20; H258 7.85 8.58 18.49; H259 9.24 6.14 17.19; H260 9.58 7.03 15.70; H261 8.01 7.22 16.50"}, "reactions": [{"sort": "exchange of its NMe₂ with the face's O–H", "equation": "O–H* + SiMe₂(nOct)(NMe₂) → O–SiMe₂(nOct)* + HNMe₂", "reacting_bonds": {"where_the_path's_search_began": "at an OH bonded to one Si, with that group's own hydrogen", "bonds_to_form": ["H213–N254", "Si219–O211"], "bonds_to_break": ["O211–H213"], "bonds_free_to_break_or_stay": ["Si219–N254"]}, "outcome": "One saddle was found on the path.", "values": [{"quantity": "barrier, from the bound molecule to the highest saddle", "eV": {"r²SCAN+rVV10": 0.64, "HSE06-D3(BJ)": 0.7, "optB88-vdW": 0.59, "rev-vdW-DF2": 0.61, "ωB97M-V": 0.57}, "agreement": "The slab's 5 methods with dispersion span 0.13 eV, or 20% of r²SCAN+rVV10's value."}, {"quantity": "energy of the highest saddle, from the reactants apart", "eV": {"r²SCAN+rVV10": -0.48, "HSE06-D3(BJ)": -0.5, "optB88-vdW": -0.82, "rev-vdW-DF2": -0.4, "ωB97M-V": -0.6}, "agreement": "The slab's 5 methods with dispersion agree on the sign, and span 0.42 eV, or 87% of r²SCAN+rVV10's value."}, {"quantity": "reaction energy with all the products on the surface, from the reactants apart", "eV": {"r²SCAN+rVV10": -1.56, "HSE06-D3(BJ)": -1.72, "optB88-vdW": -1.91, "rev-vdW-DF2": -1.45, "ωB97M-V": -1.67}, "agreement": "The slab's 5 methods with dispersion agree on the sign, and span 0.46 eV, or 29% of r²SCAN+rVV10's value."}, {"quantity": "reaction energy with the by-product in the gas, from the reactants apart", "eV": {"r²SCAN+rVV10": -1.2, "HSE06-D3(BJ)": -1.32, "optB88-vdW": -1.4, "rev-vdW-DF2": -1.1, "ωB97M-V": -1.27}, "agreement": "The slab's 5 methods with dispersion agree on the sign, and span 0.30 eV, or 25% of r²SCAN+rVV10's value."}, {"quantity": "desorption energy of the by-product, which includes the surface's relaxation afterwards, with no barrier searched for", "eV": {"r²SCAN+rVV10": 0.36, "HSE06-D3(BJ)": 0.4, "optB88-vdW": 0.51, "rev-vdW-DF2": 0.35, "ωB97M-V": 0.4}, "agreement": "The slab's 5 methods with dispersion agree on the sign, and span 0.16 eV, or 44% of r²SCAN+rVV10's value."}], "states": [{"state": "the path's start", "is": "a minimum", "energy_eV": -1.05, "lengths_Å": {"H213–N254": 1.65, "Si219–O211": 3.38, "O211–H213": 1.01, "Si219–N254": 1.77}, "bonded_neighbours_Å": {"O211": "H213 1.01, Si141 1.59", "H213": "O211 1.01", "Si219": "N254 1.77, C220 1.86, C224 1.87, C235 1.88", "N254": "C253 1.46, C255 1.46, Si219 1.77"}, "bader_charges_e": {"O211": -1.53, "H213": 0.64, "Si219": 2.99, "N254": -1.48, "sum over the atoms from the gas": 0.09}, "gap_eV": {"r²SCAN+rVV10": 4.49, "HSE06-D3(BJ)": 5.34}, "dipole_e_Å": 0.07}, {"state": "the saddle", "is": "a saddle", "energy_eV": -0.48, "lengths_Å": {"H213–N254": 1.03, "Si219–O211": 2.31, "O211–H213": 1.84, "Si219–N254": 1.91}, "angles_deg": {"O211–H213–N254": 116, "Si219–N254–H213": 97, "H213–O211–Si219": 65, "N254–Si219–O211": 71}, "imaginary_wavenumber_per_cm": 65, "bonded_neighbours_Å": {"O211": "Si141 1.56", "H213": "N254 1.03", "Si219": "C220 1.86, C224 1.86, C235 1.91, N254 1.91", "N254": "H213 1.03, C255 1.48, C253 1.48, Si219 1.91"}, "bader_charges_e": {"O211": -1.6, "H213": 0.47, "Si219": 2.97, "N254": -1.32}, "gap_eV": {"r²SCAN+rVV10": 4.91, "HSE06-D3(BJ)": 5.75}, "dipole_e_Å": 0.22}, {"state": "the path's end", "is": "a minimum", "energy_eV": -1.56, "lengths_Å": {"H213–N254": 1.01, "Si219–O211": 1.67, "O211–H213": 4.09, "Si219–N254": 4.5}, "bonded_neighbours_Å": {"O211": "Si141 1.60, Si219 1.67", "H213": "N254 1.01", "Si219": "O211 1.67, C235 1.86, C220 1.86, C224 1.86", "N254": "H213 1.01, C255 1.45, C253 1.45"}, "bader_charges_e": {"O211": -1.69, "H213": 0.34, "Si219": 3.04, "N254": -1.03}, "gap_eV": {"r²SCAN+rVV10": 3.87, "HSE06-D3(BJ)": 4.81}, "dipole_e_Å": -0.14}, {"state": "the surface after the step", "is": "a minimum", "lengths_Å": {"Si219–O211": 1.66}, "bonded_neighbours_Å": {"O211": "Si141 1.60, Si219 1.66", "Si219": "O211 1.66, C220 1.86, C224 1.86, C235 1.87"}, "bader_charges_e": {"O211": -1.69, "Si219": 3.05}, "gap_eV": {"r²SCAN+rVV10": 5.4, "HSE06-D3(BJ)": 6.23}, "band_edges_from_the_vacuum_eV": {"r²SCAN+rVV10": {"highest_filled": -6.67, "lowest_empty": -1.27}, "HSE06-D3(BJ)": {"highest_filled": -7.31, "lowest_empty": -1.08}}, "dipole_e_Å": -0.04}, {"state": "the leaving gas", "is": "a molecule of C₂H₇N", "lengths_Å": {"H213–N254": 1.01}, "bonded_neighbours_Å": {"H213": "N254 1.01", "N254": "H213 1.01, C253 1.45, C255 1.45"}, "bader_charges_e": {"H213": 0.34, "N254": -1.03}, "homo_lumo_gap_eV": {"r²SCAN+rVV10": 5.16, "HSE06-D3(BJ)": 5.61}}], "vibrations_at_its_top": {"method": "r²SCAN+rVV10, harmonic, with imaginary wavenumbers written as negative", "moving_atoms": "C12H30NOSi", "zero_point_energy_less_the_reactants_eV": 0.17, "wavenumbers_per_cm": [3244, 3175, 3149, 3142, 3134, 3130, 3124, 3118, 3102, 3100, 3079, 3047, 3046, 3043, 3038, 3035, 3033, 3024, 3018, 3014, 3012, 3007, 3002, 2995, 2992, 2987, 2980, 2978, 2975, 2967, 1506, 1504, 1502, 1499, 1496, 1493, 1487, 1483, 1482, 1476, 1471, 1470, 1456, 1454, 1448, 1446, 1443, 1436, 1428, 1421, 1402, 1384, 1377, 1373, 1344, 1343, 1331, 1320, 1318, 1294, 1280, 1276, 1274, 1261, 1253, 1246, 1241, 1193, 1180, 1148, 1128, 1112, 1088, 1065, 1061, 1045, 1039, 1029, 1025, 1018, 1001, 966, 932, 915, 894, 860, 846, 834, 821, 816, 800, 769, 744, 731, 709, 688, 678, 654, 546, 518, 457, 422, 371, 346, 335, 326, 318, 295, 278, 263, 261, 255, 232, 218, 203, 198, 181, 179, 177, 165, 160, 145, 130, 119, 117, 104, 92, 87, 62, 56, 49, 39, 30, 13, -66]}, "positions_Å": {"the saddle": "Si141 7.82 10.34 14.63; O211 8.58 9.92 15.93; H213 10.37 9.84 16.33; Si219 9.11 8.50 17.67; C220 7.75 7.51 16.86; H221 6.85 8.12 16.78; H222 7.53 6.59 17.40; H223 8.03 7.25 15.84; C224 8.70 9.98 18.72; H225 9.34 10.83 18.46; H226 7.68 10.30 18.52; H227 8.81 9.77 19.79; C228 13.94 -0.10 17.60; C229 13.56 1.21 18.29; C230 12.15 1.16 18.87; C231 11.67 2.45 19.52; C232 11.35 3.58 18.54; C233 10.77 4.82 19.21; C234 10.44 5.93 18.22; C235 9.87 7.21 18.85; H236 14.95 -0.06 17.18; H237 13.25 -0.33 16.79; H238 13.91 -0.93 18.31; H239 14.26 1.42 19.10; H240 13.65 2.04 17.58; H241 11.44 0.87 18.07; H242 12.11 0.35 19.60; H243 10.76 2.25 20.10; H244 12.42 2.80 20.24; H245 10.63 3.21 17.79; H246 12.24 3.86 17.97; H247 9.87 4.55 19.76; H248 11.48 5.20 19.96; H249 9.74 5.54 17.47; H250 11.36 6.16 17.66; H251 9.03 6.93 19.50; H252 10.61 7.65 19.53; C253 10.95 8.10 15.51; N254 10.70 8.94 16.71; C255 11.91 9.10 17.53; H256 11.18 7.08 15.81; H257 10.05 8.12 14.91; H258 11.78 8.51 14.94; H259 11.71 9.78 18.36; H260 12.72 9.50 16.92; H261 12.21 8.13 17.93", "the surface after the step": "Si141 7.77 10.30 14.50; O211 8.55 9.73 15.78; Si219 8.27 9.27 17.35; C220 6.81 8.11 17.37; H221 5.91 8.60 17.00; H222 6.61 7.76 18.39; H223 6.98 7.23 16.76; C224 7.88 10.82 18.32; H225 8.70 11.54 18.26; H226 6.98 11.30 17.92; H227 7.70 10.59 19.37; C228 13.99 1.01 18.10; C229 13.69 2.49 18.30; C230 12.45 2.72 19.16; C231 12.10 4.19 19.41; C232 11.46 4.91 18.23; C233 11.10 6.36 18.58; C234 10.15 7.04 17.60; C235 9.80 8.46 18.05; H236 14.86 0.85 17.46; H237 13.15 0.50 17.64; H238 14.19 0.53 19.06; H239 14.54 2.99 18.78; H240 13.56 2.98 17.33; H241 11.59 2.22 18.70; H242 12.60 2.22 20.12; H243 11.42 4.25 20.26; H244 13.01 4.73 19.72; H245 10.55 4.37 17.94; H246 12.11 4.89 17.36; H247 10.64 6.38 19.57; H248 12.02 6.95 18.67; H249 9.24 6.43 17.52; H250 10.58 7.06 16.59; H251 9.62 8.45 19.13; H252 10.65 9.13 17.90"}}], "rates": {"about": "Rates are by transition-state theory, from each named method's energies on r²SCAN+rVV10's structures, with a value for each temperature. The spread is the range of the methods' logarithms. rev-vdW-DF2 and optB88-vdW are close kin, so their agreement shows little. Gases are ideal, with their translation, rigid rotation, symmetry number and spin. Calculated vibrations are r²SCAN+rVV10's harmonic ones, of the whole molecule and of the surface's light atoms that it engages. A small imaginary one counts as real, and any under 50 cm⁻¹ is raised to that. Every site is taken to cover 0.2 nm², to match the calculated one, to ignore its neighbours and to trap each molecule that strikes it while it's empty. Desorption follows from that by detailed balance. “At once” marks a constant over kT/h, about 10¹³ s⁻¹, where this theory fails and no spread is given. A reaction's rate is how fast an unreacted site is converted for good, if that were its only reaction. A product can fall back until its by-product leaves, or until a further step uses it up, which is assumed to take a second. Only the time that a site spends unreacted is counted, so a rate can exceed that step's. The rate includes the wait for a molecule, so it can't exceed the collisions, and methods that all reach that limit may still differ on the barrier. Tunnelling, other conformers and a weakly bound molecule's free gliding are left out, so the spread isn't the whole error. These are single steps on an ideal face, and not rates of growth.", "celsius": [150, 250, 350, 450], "gas_pressure_Pa": 10, "log10_collisions_with_a_site_per_second": [4.2, 4.2, 4.2, 4.1], "the_whole_molecule": {"vibrations": "calculated", "entropy_of_adsorption_J_per_mol_K_at_250_C_and_1_bar": -248, "desorption": {"log10_prefactor_per_second_at_250_C": 20.9, "arrhenius_activation_energy_eV_at_250_C": {"r²SCAN+rVV10": 1.02, "rev-vdW-DF2": 0.91, "optB88-vdW": 1.31, "HSE06-D3(BJ)": 1.11, "ωB97M-V": 1.07}, "log10_rate_constant_per_second": {"r²SCAN+rVV10": [8.7, 11.1, 12.6, "at once"], "rev-vdW-DF2": [10.1, 12.2, "at once", "at once"], "optB88-vdW": [5.3, 8.3, 10.3, 11.7], "HSE06-D3(BJ)": [7.7, 10.2, 11.9, 13.2], "ωB97M-V": [8.2, 10.7, 12.3, "at once"], "spread": [4.8, 3.9, null, null]}}, "log10_share_of_sites_taken_if_it_did_not_react": {"r²SCAN+rVV10": [-4.5, -6.9, -8.5, -9.6], "rev-vdW-DF2": [-5.8, -8.0, -9.4, -10.4], "optB88-vdW": [-1.1, -4.1, -6.1, -7.6], "HSE06-D3(BJ)": [-3.4, -6.0, -7.8, -9.0], "ωB97M-V": [-4.0, -6.5, -8.1, -9.3], "spread": [4.7, 3.9, 3.3, 2.8]}}, "reactions": [{"equation": "O–H* + SiMe₂(nOct)(NMe₂) → O–SiMe₂(nOct)* + HNMe₂", "vibrations": "calculated", "over_its_transition_state_from_the_bound_molecule": {"log10_prefactor_per_second_at_250_C": 11.7, "arrhenius_activation_energy_eV_at_250_C": {"r²SCAN+rVV10": 0.73, "rev-vdW-DF2": 0.69, "optB88-vdW": 0.67, "HSE06-D3(BJ)": 0.78, "ωB97M-V": 0.65}, "log10_rate_constant_per_second": {"r²SCAN+rVV10": [3.0, 4.7, 5.8, 6.6], "rev-vdW-DF2": [3.5, 5.1, 6.1, 6.9], "optB88-vdW": [3.7, 5.2, 6.3, 7.0], "HSE06-D3(BJ)": [2.3, 4.1, 5.3, 6.2], "ωB97M-V": [4.0, 5.4, 6.4, 7.2], "spread": [1.7, 1.3, 1.1, 1.0]}}, "log10_reverse_rate_constant_per_second": {"r²SCAN+rVV10": [-3.4, -0.9, 0.9, 2.1], "rev-vdW-DF2": [-3.1, -0.6, 1.1, 2.3], "optB88-vdW": [-3.5, -1.0, 0.8, 2.1], "HSE06-D3(BJ)": [-5.1, -2.2, -0.3, 1.1], "ωB97M-V": [-3.3, -0.8, 0.9, 2.2], "spread": [2.0, 1.6, 1.4, 1.2]}, "desorption_of_its_by_product": {"log10_rate_constant_per_second": {"r²SCAN+rVV10": ["at once", "at once", "at once", "at once"], "rev-vdW-DF2": ["at once", "at once", "at once", "at once"], "optB88-vdW": [11.2, 12.1, 12.7, 13.2], "HSE06-D3(BJ)": [12.5, "at once", "at once", "at once"], "ωB97M-V": [12.5, "at once", "at once", "at once"]}}, "log10_chance_that_a_colliding_molecule_reacts_before_it_leaves": {"r²SCAN+rVV10": [-5.7, -6.4, -6.8, -7.1], "rev-vdW-DF2": [-6.6, -7.1, -7.4, -7.7], "optB88-vdW": [-1.6, -3.0, -4.0, -4.7], "HSE06-D3(BJ)": [-5.3, -6.1, -6.6, -6.9], "ωB97M-V": [-4.3, -5.2, -5.9, -6.3], "spread": [5.0, 4.1, 3.4, 3.0]}, "log10_rate_per_site_per_second": {"r²SCAN+rVV10": [-1.4, -2.2, -2.7, -3.0], "rev-vdW-DF2": [-2.3, -2.9, -3.3, -3.5], "optB88-vdW": [2.6, 1.2, 0.1, -0.6], "HSE06-D3(BJ)": [-1.1, -1.9, -2.4, -2.8], "ωB97M-V": [0.0, -1.0, -1.7, -2.2], "spread": [4.9, 4.1, 3.4, 2.9]}}]}, "run_times": ["placing of the adsorbate's starts, by geometry alone: 19 s on 4 vCPUs (Intel Xeon).", "relaxations with a learned potential, and not DFT, 2 runs (261 atoms): 2 to 107 s each on one shared H100.", "anneals by molecular dynamics, and relaxations with a learned potential, and not DFT, 2 runs (251 to 261 atoms): 42 to 72 s each on one shared H100.", "search for poses with the learned potential PET-MAD-S 1.6.0 and D3 (261 atoms): 4,190 s on 16 vCPUs (Intel Xeon).", "r²SCAN+rVV10 relaxation, with the learned potential PET-MAD choosing the steps, 13 runs (218 to 261 atoms): 126 to 569 s each on 16 vCPUs (AMD EPYC, Intel Xeon).", "r²SCAN+rVV10 single point, with a search for lower electronic states, 5 runs (218 to 251 atoms): 143 to 681 s each on 16 vCPUs (AMD EPYC, Intel Xeon).", "r²SCAN+rVV10 relaxation of a molecule in the DFT code, with the learned potential PET-MAD choosing the steps (43 atoms): 40 s on 16 vCPUs (AMD EPYC).", "r²SCAN+rVV10 single point of a molecule in the DFT code, with a search for lower electronic states (43 atoms): 51 s on 16 vCPUs (AMD EPYC).", "a run of the DFT code that needed more memory, 9 runs (218 to 261 atoms): 214 to 529 s each on 16 vCPUs (AMD EPYC, Intel Xeon).", "r²SCAN+rVV10 single point, with a search for lower electronic states, 6 runs (251 to 261 atoms): 107 to 329 s each on 32 vCPUs (AMD EPYC, Intel Xeon).", "search for the step's paths with the learned potential PET-MAD and D3(BJ) (261 atoms): 7,830 s on 32 vCPUs (AMD EPYC).", "first guesses at the step's saddles with the learned potential PET-MAD and D3(BJ) (261 atoms): 1,044 s on 16 vCPUs (AMD EPYC).", "searches for saddles and their ends with a learned potential, and not DFT, 3 runs (261 atoms): 70 to 211 s each on one shared H100.", "turning groups about their bonds, with no energies: 6 s on 4 vCPUs (Intel Xeon).", "checks of the proposed structures with the learned potential PET-MAD and D3(BJ) (261 atoms): 675 s on 8 vCPUs (AMD EPYC).", "r²SCAN+rVV10 search for saddles and their ends in the DFT code, with the learned potential PET-MAD choosing the steps (261 atoms): 1,599 s on 32 vCPUs (AMD EPYC).", "r²SCAN+rVV10 relaxation of a molecule in the DFT code, with the learned potential PET-MAD choosing the steps (10 atoms): 28 s on 8 vCPUs (Intel Xeon).", "r²SCAN+rVV10 single point of a molecule in the DFT code, with a search for lower electronic states (10 atoms): 25 s on 8 vCPUs (AMD EPYC).", "rev-vdW-DF2 single point of a molecule in the DFT code, with a search for lower electronic states (43 atoms): 28 s on 16 vCPUs (AMD EPYC).", "optB88-vdW single point of a molecule in the DFT code, with a search for lower electronic states (43 atoms): 34 s on 16 vCPUs (AMD EPYC).", "HSE06-D3(BJ) single point of a molecule in the DFT code, with a search for lower electronic states (43 atoms): 74 s on 16 vCPUs (AMD EPYC).", "ωB97M-V single point of a molecule in the DFT code, with a search for lower electronic states (43 atoms): 432 s on 16 vCPUs (Intel Xeon).", "rev-vdW-DF2 single point of a molecule in the DFT code, with a search for lower electronic states (10 atoms): 78 s on 8 vCPUs (Intel Xeon).", "optB88-vdW single point of a molecule in the DFT code, with a search for lower electronic states (10 atoms): 16 s on 8 vCPUs (AMD EPYC).", "HSE06-D3(BJ) single point of a molecule in the DFT code, with a search for lower electronic states (10 atoms): 18 s on 8 vCPUs (AMD EPYC).", "ωB97M-V single point of a molecule in the DFT code, with a search for lower electronic states (10 atoms): 195 s on 8 vCPUs (Intel Xeon).", "rev-vdW-DF2 single point, with a search for lower electronic states, 2 runs (218 to 261 atoms): 135 to 153 s each on 16 vCPUs (AMD EPYC).", "optB88-vdW single point, with a search for lower electronic states, 2 runs (218 to 261 atoms): 142 to 304 s each on 16 vCPUs (AMD EPYC, Intel Xeon).", "HSE06-D3(BJ) single point, with a search for lower electronic states, 2 runs (218 to 261 atoms): 597 to 1,287 s each on 16 vCPUs (AMD EPYC, Intel Xeon).", "ωB97M-V single point, with a search for lower electronic states, 2 runs (218 to 261 atoms): 1,348 to 2,988 s each on 32 vCPUs (AMD EPYC, Intel Xeon).", "rev-vdW-DF2 single points on 4 structures in the DFT code, with a search for lower electronic states (261 atoms): 495 s on 16 vCPUs (AMD EPYC).", "optB88-vdW single points on 4 structures in the DFT code, with a search for lower electronic states (261 atoms): 857 s on 16 vCPUs (AMD EPYC).", "HSE06-D3(BJ) single points on 4 structures in the DFT code, with a search for lower electronic states (261 atoms): 3,266 s on 16 vCPUs (AMD EPYC).", "ωB97M-V single points on 4 structures in the DFT code, with a search for lower electronic states (261 atoms): 8,403 s on 32 vCPUs (Intel Xeon).", "r²SCAN+rVV10 force constants by finite differences in the DFT code, 27 runs (43 to 261 atoms): 168 to 6,083 s each on 16 vCPUs (AMD EPYC, Intel Xeon).", "r²SCAN+rVV10 force constants by finite differences in the DFT code (10 atoms): 1,189 s on 8 vCPUs (Intel Xeon)."]}